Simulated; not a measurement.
{"formula": "BaYb2CoO5", "space_group": "Pnma", "property": "band gap", "method": {"name": "HSE06, without phonons or spin–orbit coupling", "program": "dft", "known_error": "In our tests on 44 magnetic insulators of 3d metals, HSE06 missed the measured gap, mostly an edge of absorption, by 0.7 eV on average, and was usually too wide."}, "notes": ["The least direct gap is taken within one spin.", "HSE06 can hold up moments and open a false gap in a compound that is really a metal, as many with one d electron or a mixed valence are.", "Excitations within a partly filled d shell can absorb light far below this gap.", "Spin–orbit coupling, which is left out, splits a partly filled f shell, and may change this gap markedly.", "Coordinates of k are in the reciprocal axes of the conventional cell.", "The remaining notes are on the crystal's structure and ground state.", "r²SCAN binds trivalent Yb too weakly, by about 0.6 eV for each Yb atom beyond its usual error, and divalent YbCl₂ by 0.4, in our tests against measurement. It also puts Yb's filled 4f levels too high, which narrows the gap of a compound of divalent Yb or closes it.", "r²SCAN+U can choose the wrong magnetic order, or give one to a crystal that really has none."], "caution": "The crystal's structure or ground state is in some doubt; see the notes after the results.", "values": {"band_gap_eV": 3.34, "gap_type": "indirect", "valence_top_at": "Γ", "conduction_bottom_at": "zone-boundary point k = (0, 0.5, 0)", "least_direct_gap_eV": 3.39, "least_direct_gap_at": "Γ", "band_gap_with_spin_orbit_eV": null, "sizes_of_the_largest_moments_within_atomic_spheres_μB": {"Co": 2.51, "Yb": 0.98}}, "structure": {"cell": {"a": 12.169, "b": 5.638, "c": 7.015}, "sites": [["Ba", "4c", 0.0996, 0.25, 0.0711], ["Yb", "4c", 0.2104, 0.25, 0.6186], ["Yb", "4c", 0.4266, 0.25, 0.8963], ["Co", "4c", 0.3456, 0.25, 0.2982], ["O", "4c", 0.3971, 0.25, 0.5758], ["O", "8d", 0.0662, 0.5015, 0.666], ["O", "8d", 0.2257, 0.5009, 0.3627]], "relaxed_in": "r²SCAN+U (U = 2.3 eV on Co)", "starting_structure": "a measured one from the Crystallography Open Database"}, "ground_state": {"method": "r²SCAN+U", "program": "dft", "energy_above_hull_meV_per_atom": 0, "band_gap_eV": 0.15, "band_gap_with_spin_orbit_eV": 0.18, "magnetic_order": "ferrimagnetic", "kind_of_order_is_decided_in_this_method": false}, "notes_on_the_results": {"notes": ["Both edges belong to the majority spin.", "HSE06's result is from a start with the d or f orbitals filled another way.", "From the usual start a spin shrank or turned over, and the run ended 61 meV per atom higher, with no atom moved.", "HSE06 with spin–orbit coupling isn't set up here for magnets. The change that the coupling makes in r²SCAN+U would leave a gap of 3.37 eV, but what it does to this partly filled shell there needn't hold in HSE06.", "The remaining notes are on the crystal's structure and ground state.", "Learned potentials relaxed some other structures of this formula and put them higher, and DFT didn't calculate them, so one may still be lower.", "The magnetic order is undecided, since the lowest states are too close to rank with confidence.", "The ground state's band edges weren't searched for again with spin–orbit coupling, so its gap with that may be too wide."]}, "run_times": {"this_property": ["HSE06 single point with band energies, 2 runs (36 atoms, 18 k-points, bands at 7 k-points, spin-polarised): 26 to 48 min each on 32 vCPUs.", "PBEsol+U single point (36 atoms, 6 k-points, spin-polarised): 3.2 min on 4 vCPUs (Intel Xeon Platinum 8259CL).", "PBEsol+U single point (36 atoms, 6 k-points, spin-polarised): 3.9 min on 16 vCPUs (AMD EPYC).", "PBEsol+U search for the lowest filling of the orbitals (36 atoms, 6 k-points, spin-polarised, light settings): 24 min on 4 vCPUs (Intel Xeon 6975P-C).", "Together these used 42 vCPU-hours."]}}